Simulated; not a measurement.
{"formula": "YPd2Sn", "space_group": "Fm-3m", "property": "dilute substitutional solute", "of": {"solute": "Al"}, "method": {"name": "r²SCAN supercell, relaxed in a fixed cell and corrected for its strain", "program": "dft", "known_error": "In pure non-magnetic metals, plain r²SCAN missed 22 measured heats of solution by 0.13 eV on average and up to 0.5, 32 changes of volume by 0.6 Å³ and up to 3.8, with transition metals' the worst, and 18 bindings with a vacancy by 0.07 eV and up to 0.2, and all three heats at saturation were 0.3 to 0.7 eV too high; no compound was checked."}, "notes": ["One atom of Al took the place of one of Y or Sn or Pd in a supercell of 48 atoms that repeats every 9.5 Å, and the atoms were relaxed in the fixed cell. Each of three unlike sites was calculated.", "The values leave out spin–orbit coupling.", "The remaining notes are on the crystal's structure and ground state.", "A real form can lie above another if it is made at high pressure or temperature. DFT can also misrank two forms, as r²SCAN puts rutile above anatase, and hcp Co above bcc."], "caution": "The crystal's structure or ground state is in some doubt; see the notes after the results.", "values": {"heat_of_solution_from_its_element_eV": null, "heat_of_solution_at_saturation_eV": null, "change_of_volume_Å3_per_solute_atom": null}, "structure": {"cell": {"a": 6.752}, "sites": [["Y", "4a", 0, 0, 0], ["Pd", "8c", 0.25, 0.25, 0.25], ["Sn", "4b", 0.5, 0.5, 0.5]], "relaxed_in": "r²SCAN", "starting_structure": "a measured one from the Crystallography Open Database"}, "ground_state": {"method": "r²SCAN", "program": "dft", "energy_above_hull_meV_per_atom": 27, "magnetic_order": "none"}, "notes_on_the_results": {"notes": ["With the Al on Sn, a check fails. Of the 23 atoms over 5.6 Å away, it moves 5 by more than the 0.5 Å that is allowed. The largest such move is Y's 0.64 Å, so the supercell may be too small for it, or the crystal unstable. So the numbers below are only as calculated, and none counts as a value.", "Its heat of solution on Y is −1.12 eV, counted from fcc Al (space group Fm-3m), so dissolving it gives off heat. That is for the growth of the host that favours the solute most, with a chemical potential, counted from the element at 0 K, of −1.80 eV for Y, in equilibrium with solid Y₃Pd₇Sn₃ (structure by analogy), solid YPdSn from the Materials Project and solid Y₁₃Pd₄₀Sn₃₁ from the Materials Project. The heat would be −0.86 eV on Sn and 0.37 eV on Pd, in the growth that favours each. So those differences needn't be site preferences. The Al prefers the site of Y to that of Sn by 0.32 eV where the host is grown poorest in Y or Pd, and the site of Y to that of Sn by 0.20 eV where it is poorest in Sn. At saturation the heat on Y is 0.55 eV, with chemical potentials, counted from the elements at 0 K, of −1.67 eV for Al and −1.80 eV for Y, in equilibrium with solid Y₃Pd₇Sn₃ (structure by analogy), solid YPdSn from the Materials Project, solid Y₁₃Pd₄₀Sn₃₁ from the Materials Project and solid Y₈Pd₂₄Al (structure by analogy). That heat depends on how stable solid Y₃Pd₇Sn₃ and solid Y₈Pd₂₄Al really are, for which only a predicted structure was used. The higher the heat at saturation, the less dissolves.", "With the Al on Y, relaxing moves the nearest atoms: 8 Pd by 0.39 Å inwards; 6 Sn by 0.10 Å outwards. The Al stays on the site, and as nearest neighbours has 8 Pd at 2.54 Å and 6 Sn at 3.48 Å. By the cell's stress and the host's bulk modulus, each atom of Al would shrink the crystal by 7.3 Å³, or 38% of a mean atom's volume. For the fixed cell's strain, 0.01 eV has been taken off its energy there. One Sn lies 7.5 Å away, about as far as the supercell reaches, yet its bond to one Y, which is 4.8 Å from the defect, goes from 3.38 to 3.48 Å. So the distortion may be that of the defect and its copies together, and a lone one's may differ. This state has no moments, and no run started with one on the solute.", "With the Al on Pd, a check fails. One Sn lies 7.4 Å away, about as far as the supercell reaches, yet its bond to one Y, which is 5.6 Å from the defect, goes from 3.38 to 3.96 Å. So the distortion may be that of the defect and its copies together, and a lone one's may differ. That bears only on a much dearer site's figure.", "No site between the atoms was calculated. Each cell was relaxed again after the Al had been pushed 0.3 Å off its place, so that no symmetry could hold it. That lowered the cell's energy by 0.15 eV for the lone Al on Sn and 0.14 eV for the lone Al on Pd, and the results above are for those forms. A lower form may still have been missed. Zero-point motion and the entropy of vibrations are left out.", "The remaining notes are on the crystal's structure and ground state.", "The crystal lies 27 meV per atom above another structure of this formula, one built by analogy with a form of YPt₂Sn, in space group P6_3/mmc."]}, "run_times": {"this_property": ["Choice of a supercell: 2 s on 16 vCPUs (AMD EPYC).", "r²SCAN single point (4 atoms, 12×12×12 k-mesh): 5 s on 4 vCPUs (AMD EPYC 9R45).", "r²SCAN single point, 2 runs (4 atoms, 12×12×12 k-mesh): 7 s each on 4 vCPUs (AMD EPYC).", "r²SCAN single point, 10 runs (48 atoms): from 44 s (18 k-points, spin-polarised) to 3.9 min (144 k-points) on 16 vCPUs, summing to 19 min.", "r²SCAN relaxation in a fixed cell, 11 runs (48 atoms, 18 k-points): from 21 s (4 steps) to 1.9 min (8 steps) on 16 vCPUs (AMD EPYC), summing to 13 min.", "Together these used 8.5 vCPU-hours.", "Its runs, timed or not, include those on the perfect crystal, but not any shared ones behind its elements' energies and its competing phases."]}}